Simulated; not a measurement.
{"formula": "La2PtAl6", "space_group": "P-3m1", "property": "Bader charges", "method": {"name": "r²SCAN, with Bader's analysis of the density", "program": "our DFT code", "known_error": "In our tests on over 100 crystals, our DFT code's and VASP's mean charges of an element differed by 0.01 e in the median, and by about 0.3 e at most, in perchlorates, where our DFT code's match a calculation with all the electrons."}, "notes": ["A Bader charge is not an oxidation state: in a salt it's usually smaller, and in an alloy it also counts how the atoms share the space.", "Our own script averages the atoms' charges, and gives any maximum of the density on a bond between two like atoms of a non-metal or metalloid to those atoms.", "Electrons between the atoms, as in an electride, count as an atom's unless the density has a maximum there.", "The values leave out spin–orbit coupling."], "values": {"mean_charges_e": {"La": 1.17, "Pt": -3.41, "Al": 0.18}, "mean_basin_volumes_Å3": {"La": 23.0, "Pt": 34.5, "Al": 17.5}}, "structure": {"cell": {"a": 6.112, "c": 5.732}, "sites": [["La", "2d", "1/3", "2/3", 0.1792], ["Pt", "1a", 0, 0, 0], ["Al", "6i", 0.169, 0.831, 0.6825]], "relaxed_in": "r²SCAN", "starting_structure": "a calculated one from the Alexandria database"}, "ground_state": {"method": "r²SCAN", "program": "our DFT code", "energy_above_hull_meV_per_atom": 106, "magnetic_order": "none"}, "run_times": {"this_property": ["Our DFT code, r²SCAN single point with Bader charges (9 atoms, 576 k-points): 41 s on 4 vCPUs (Intel Xeon)."]}}